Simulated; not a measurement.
{"material": "HfO2 with Yb on 12.5% of the cation sites and compensating vacancies on 3.12% of the O sites, stress-free", "series": ["HfO2 with 4 X on cation sites and 2 anion vacancies, in a cell of 32 formula units, stress-free: the element X changes", "Fluorite oxides with 4 Yb on cation sites and 2 anion vacancies, in a cell of 32 formula units, stress-free: the host changes", "HfO2 with 2n Yb on cation sites and n anion vacancies, in a cell of 32 formula units, stress-free: the number n changes"], "method": "Plane-wave PAW DFT in our DFT code, with static nuclei, in a neutral periodic cell of 32 formula units, Hf28Yb4O62. Structures were searched with the learned potential PET-MAD, which also proposed the steps, and relaxed on r²SCAN+rVV10's forces at the k-point (¼, ¼, ¼). Values in r²SCAN, PBEsol and LDA are each relaxed again in that functional, on its own lattice, and HSE06's are single points on the r²SCAN+rVV10 structures. Energies, gaps and charges are taken on four k-points that include Γ, after a search for lower electronic states, which also tries spin in the main method, and in the others if the gap is narrow. A gap is between the last filled and the first empty level there, a defect's included. The smooth cutoff is centred at 570 eV, or 510 eV in HSE06. The cell's edges are free and its angles held. The polar phase's long axis is a, its polar and spacer layers alternate along b, and its polar axis is c. Space groups are those of the pure oxides. The starting state was tested for a plateau by relaxing its atoms further, towards 0.001 eV/Å, and then its cell if they moved, and any fall of over 0.5 meV per formula unit was kept. The reversed states and any minimum on a route weren't tested so. The cations are in one fixed quasi-random arrangement. The 4f shell of Yb is held in the core. Coordinations are Hoppe's effective ones, with their weighted bond lengths. The dopants' and vacancies' sites aren't searched again in the reversed state, so it can differ in energy. Uniform reversal is a climbing elastic band on which the rows of anions along c are held in step, as is the ions' net shift along a and b. The atoms are otherwise free. A barrier is its top over the starting state. That top wasn't tested for a second unstable direction, so a lower way may lie beside it. The polarisation is half the charge that a reversal moves along c, by Berry phases. Those phases, and the images' and the reversed state's energies, are at (¼, ¼, ¼). The steepest slope is the field along c at which the band's own path would run downhill throughout. Nothing is relaxed in a field, so it only estimates the intrinsic coercive field. Real films switch by nuclei and moving walls, at lower fields. The free path holds no atoms, and its barrier depends on the cell's size. It was searched with PET-MAD, on which its way between the saddles rests. The other methods have only the saddle that is highest in the main one.", "known_errors": ["The checks against measurements give mean differences, for r²SCAN+rVV10 unless another method is named. Our marks were set beforehand. A value's is in brackets, and changes between compositions or stresses have to be within 50% of their size, with 80% going the right way.", "The polarisation by the tetragonal route, against spontaneous ones inferred from Y-doped HfO2 films: 12% off on 3 values (mark 20%). This met our marks.", "That polarisation, against √3 times the remanent one of (111) HfO2 films with Ce, Y or Zr: 2.1 times as large on 5 values (mark 20%); the changes are 46% off; 2 of 2 go the right way. This missed our marks. A remanent value counts only the part of a film that is polar and switches.", "The steepest slope of a uniform reversal's energy against its polarisation, on the route where it's least, against the coercive fields along c of (111) HfO2 films with Ce, Y or Zr: 7.7 times as large on 5 values (mark 50%). This missed our marks. Films switch by nuclei and moving walls.", "Barriers have no measured values. Other dopants weren't checked, nor the effects of vacancies or strain.", "VASP's r²SCAN+rVV10 differs by 4% on 22 barriers (of 74 meV per formula unit on average).", "In undoped crystals, on 24 barriers (of 106 meV per formula unit on average), the differences from the RPA are 5% for r²SCAN+rVV10, 7% for r²SCAN, 5% for PBEsol, 9% for LDA and 12% for HSE06.", "The free path is searched twice, the second time harder, and the lower sound one is kept. ", "Our DFT code warns that the Berry phases' mesh is coarse, but 2×2×4 k-points changed 15 polarisations by 0.3% at most.", "Another quasi-random arrangement of the dopants changed 48 uniform barriers by 11% on average, and 37 meV per formula unit at most."], "starting_state": {"r²SCAN+rVV10": {"a_b_c_A": [5.234, 5.048, 5.098], "volume_per_cation_site_A3": 33.68, "by_element": {"Yb": {"coordination": 6.7, "bond_A": 2.259, "bader_charge_e": 2.22}, "Hf": {"coordination": 6.5, "bond_A": 2.123, "bader_charge_e": 2.72}, "O": {"coordination": 3.4, "bond_A": 2.135, "bader_charge_e": -1.37}}, "mean_anion_shifts_from_fluorite_A": {"tetragonal_along_a": 0.309, "polar_along_c": 0.242, "antipolar_along_c": 0.239}}, "gap_eV": {"r²SCAN+rVV10": 4.28, "HSE06": 5.42}}, "uniform_reversal": {"by the tetragonal structure": {"motion": "The threefold oxygens go back through their fluorite sites, and the same layers end polar.", "barrier_meV_per_formula_unit": {"r²SCAN+rVV10": 38.8, "r²SCAN": 41.2, "PBEsol": 36.3, "LDA": 31.5, "HSE06": 37.0}, "polarisation_uC_per_cm2": {"r²SCAN+rVV10": 39.0, "r²SCAN": 38.2, "PBEsol": 39.4, "LDA": 40.0}, "steepest_slope_as_a_field_there_and_back_MV_per_cm": {"r²SCAN+rVV10": [9.7, 3.5], "r²SCAN": [10.2, 3.7], "PBEsol": [9.1, 3.5], "LDA": [7.9, 5.9]}, "reversed_state's_energy_meV_per_formula_unit": {"r²SCAN+rVV10": 32.4, "r²SCAN": 32.5, "PBEsol": 30.0, "LDA": 28.7}, "r²SCAN+rVV10": {"band": "It began as a straight one by the undistorted tetragonal structure, since a band by way of the relaxed tetragonal minimum was higher.", "anions'_mean_travel_against_the_cations_A": 0.426, "effective_charge_of_an_anion_over_that_travel_e": -1.99, "images": {"charge_switched_uC_per_cm2": [0.0, 4.6, 9.9, 16.3, 24.9, 29.8, 36.1, 43.8, 51.7, 58.9, 64.0, 72.1, 77.9], "energy_meV_per_formula_unit": [0.0, 4.1, 14.3, 26.2, 32.4, 30.7, 26.2, 24.9, 31.1, 37.3, 38.7, 35.3, 32.4], "largest_force_left_eV_per_A": 0.08}}, "top": {"r²SCAN+rVV10": {"a_b_c_A": [5.19, 5.08, 5.085], "volume_per_cation_site_A3": 33.51, "by_element": {"Yb": {"coordination": 6.9, "bond_A": 2.258, "bader_charge_e": 2.22}, "Hf": {"coordination": 6.5, "bond_A": 2.129, "bader_charge_e": 2.73}, "O": {"coordination": 3.4, "bond_A": 2.141, "bader_charge_e": -1.38}}, "mean_anion_shifts_from_fluorite_A": {"tetragonal_along_a": 0.244, "polar_along_c": -0.103, "antipolar_along_c": -0.094}}, "gap_eV": {"r²SCAN+rVV10": 4.54, "HSE06": 5.66}}}, "with the layers changing roles": {"motion": "The spacer layers turn polar as the polar ones turn into spacers. Halfway is the Pbcn structure, or the tetragonal one where the antipolar shift vanishes.", "barrier_meV_per_formula_unit": {"r²SCAN+rVV10": 50.3, "r²SCAN": 50.5, "PBEsol": 47.5, "LDA": 46.9, "HSE06": 47.3}, "polarisation_uC_per_cm2": {"r²SCAN+rVV10": 44.4, "r²SCAN": 42.6, "PBEsol": 43.4, "LDA": 44.3}, "steepest_slope_as_a_field_there_and_back_MV_per_cm": {"r²SCAN+rVV10": [9.4, 4.6], "r²SCAN": [9.8, 5.0], "PBEsol": [9.0, 4.2], "LDA": [7.8, 3.8]}, "reversed_state's_energy_meV_per_formula_unit": {"r²SCAN+rVV10": 37.6, "r²SCAN": 36.5, "PBEsol": 38.0, "LDA": 41.0}, "antipolar_shift_near_halfway_A": {"r²SCAN+rVV10": 0.03, "r²SCAN": 0.03, "PBEsol": 0.02, "LDA": 0.02}, "r²SCAN+rVV10": {"anions'_mean_travel_against_the_cations_A": 0.492, "effective_charge_of_an_anion_over_that_travel_e": -1.96, "images": {"charge_switched_uC_per_cm2": [0.0, 4.4, 9.5, 14.3, 19.8, 26.1, 37.1, 53.3, 65.5, 65.9, 68.4, 73.8, 79.1, 84.1, 88.7], "energy_meV_per_formula_unit": [0.0, 3.1, 11.4, 21.0, 29.2, 33.4, 31.1, 40.3, 50.1, 50.0, 50.2, 48.6, 44.1, 37.6], "largest_force_left_eV_per_A": 0.08}}, "top": {"r²SCAN+rVV10": {"a_b_c_A": [5.207, 5.085, 5.085], "volume_per_cation_site_A3": 33.66, "by_element": {"Yb": {"coordination": 6.7, "bond_A": 2.257, "bader_charge_e": 2.22}, "Hf": {"coordination": 6.4, "bond_A": 2.123, "bader_charge_e": 2.73}, "O": {"coordination": 3.3, "bond_A": 2.137, "bader_charge_e": -1.38}}, "mean_anion_shifts_from_fluorite_A": {"tetragonal_along_a": 0.265, "polar_along_c": -0.128, "antipolar_along_c": 0.129}}, "gap_eV": {"r²SCAN+rVV10": 4.47, "HSE06": 5.59}}}, "across the cation planes": {"motion": "The threefold oxygens go on through a plane of cations, by the Pbcm structure. That moves charge the opposite way to the other two routes.", "barrier_meV_per_formula_unit": {"r²SCAN+rVV10": 183.4, "r²SCAN": 191.9, "PBEsol": 177.9, "LDA": 178.8, "HSE06": 204.9}, "polarisation_uC_per_cm2": {"r²SCAN+rVV10": 70.0, "r²SCAN": 70.4, "PBEsol": 69.8, "LDA": 70.8}, "steepest_slope_as_a_field_there_and_back_MV_per_cm": {"r²SCAN+rVV10": [24.4, 32.3], "r²SCAN": [25.2, 31.3], "PBEsol": [26.2, 29.6], "LDA": [26.4, 30.0]}, "reversed_state's_energy_meV_per_formula_unit": {"r²SCAN+rVV10": 18.4, "r²SCAN": 18.6, "PBEsol": 16.7, "LDA": 16.5}, "r²SCAN+rVV10": {"anions'_mean_travel_against_the_cations_A": 0.753, "effective_charge_of_an_anion_over_that_travel_e": -2.02, "images": {"charge_switched_uC_per_cm2": [0.0, 6.5, 13.6, 27.2, 46.9, 71.0, 94.8, 113.1, 123.8, 132.8, 140.0], "energy_meV_per_formula_unit": [0.0, 11.6, 47.7, 100.5, 160.0, 183.2, 160.8, 119.7, 90.9, 32.5, 18.4], "largest_force_left_eV_per_A": 0.06}}, "top": {"r²SCAN+rVV10": {"a_b_c_A": [5.251, 4.99, 5.067], "volume_per_cation_site_A3": 33.19, "by_element": {"Yb": {"coordination": 6.4, "bond_A": 2.249, "bader_charge_e": 2.21}, "Hf": {"coordination": 6.2, "bond_A": 2.114, "bader_charge_e": 2.71}, "O": {"coordination": 3.2, "bond_A": 2.118, "bader_charge_e": -1.36}}, "mean_anion_shifts_from_fluorite_A": {"tetragonal_along_a": 0.336, "polar_along_c": 0.62, "antipolar_along_c": 0.619}}, "gap_eV": {"r²SCAN+rVV10": 3.81, "HSE06": 4.9}}}}, "easiest_uniform_route": {"r²SCAN+rVV10": "by the tetragonal structure", "r²SCAN": "by the tetragonal structure", "PBEsol": "by the tetragonal structure", "LDA": "by the tetragonal structure", "HSE06": "by the tetragonal structure"}, "lowest_free_path_found": {"search": "PET-MAD relaxed 14 paths, towards 3 reversed states. The one that was kept, by its r²SCAN+rVV10 top, began as the route by the tetragonal structure, taken as a moving front. It has 2 high summits in PET-MAD, of which r²SCAN+rVV10 refined 1.", "barrier_meV_per_formula_unit": {"r²SCAN+rVV10": 34.0, "r²SCAN": 34.5, "PBEsol": 31.8, "LDA": 29.3, "HSE06": 31.8}, "r²SCAN+rVV10": {"barrier_eV_per_cell": 1.09, "barrier_over_the_lowest_uniform_one": 0.88, "rows_of_oxygen_at_the_top": {"under a fifth of the way": 0, "on their way": 1, "over four fifths of the way": 7}}, "top": {"r²SCAN+rVV10": {"a_b_c_A": [5.205, 5.075, 5.089], "volume_per_cation_site_A3": 33.61, "by_element": {"Yb": {"coordination": 6.7, "bond_A": 2.251, "bader_charge_e": 2.22}, "Hf": {"coordination": 6.5, "bond_A": 2.127, "bader_charge_e": 2.73}, "O": {"coordination": 3.4, "bond_A": 2.139, "bader_charge_e": -1.38}}, "mean_anion_shifts_from_fluorite_A": {"tetragonal_along_a": 0.263, "polar_along_c": -0.134, "antipolar_along_c": -0.131}}, "gap_eV": {"r²SCAN+rVV10": 4.54, "HSE06": 5.68}}}, "changes": {"from": "HfO2, stress-free", "the barrier to uniform reversal by the tetragonal structure, in meV per formula unit": {"r²SCAN+rVV10": -46.8, "r²SCAN": -43.4, "PBEsol": -43.5, "LDA": -47.4, "HSE06": -43.2, "methods_agree_on_the_sign": "yes"}, "the barrier to uniform reversal with the layers changing roles, in meV per formula unit": "Not compared, as the two cases' bands pass by different structures halfway.", "the barrier to uniform reversal across the cation planes, in meV per formula unit": {"r²SCAN+rVV10": 15.7, "r²SCAN": 9.9, "PBEsol": 7.4, "LDA": 12.6, "HSE06": 4.8, "methods_agree_on_the_sign": "yes"}, "the barrier on the lowest free path found, in meV per formula unit": {"methods_agree_on_the_sign": "yes", "note": "The two paths lead to different reversed states, by different routes, which the methods can rank differently."}, "the polarisation that reverses by the tetragonal structure, in μC/cm²": {"r²SCAN+rVV10": -14.9, "r²SCAN": -14.0, "PBEsol": -15.0, "LDA": -16.9, "methods_agree_on_the_sign": "yes"}, "the polarisation that reverses across the cation planes, in μC/cm²": {"r²SCAN+rVV10": 1.8, "r²SCAN": 1.1, "PBEsol": 2.1, "LDA": 3.4, "methods_agree_on_the_sign": "yes"}}, "r²SCAN+rVV10_structure_at_the_top_by_the_tetragonal_structure": {"cell_A": [[10.379, 0.0, 0.0], [0.0, 10.159, 0.0], [0.0, 0.0, 10.17]], "fractional_positions": {"Yb": "0.9845 0.0078 0.0233; 0.2518 0.5116 0.2779; 0.4952 0.5015 0.5166; 0.4974 0.7531 0.7671", "Hf": "0.9939 0.0051 0.5262; 0.0122 0.2525 0.2763; 0.0022 0.2554 0.7718; 0.9938 0.5095 0.0265; 0.9899 0.5077 0.5275; 0.0178 0.7508 0.2739; 0.0067 0.7415 0.7791; 0.2380 0.0059 0.2613; 0.2506 0.9975 0.7713; 0.2328 0.2395 0.0033; 0.2415 0.2429 0.5232; 0.2589 0.5072 0.7750; 0.2500 0.7557 0.0213; 0.2394 0.7394 0.5312; 0.4929 0.0063 0.0215; 0.5000 0.0145 0.5365; 0.5119 0.2371 0.2773; 0.4988 0.2545 0.7768; 0.5168 0.5062 0.0065; 0.5156 0.7303 0.2522; 0.7655 0.0105 0.2811; 0.7618 0.0057 0.7692; 0.7352 0.2460 0.0309; 0.7400 0.2496 0.5294; 0.7671 0.5124 0.2765; 0.7578 0.5115 0.7734; 0.7436 0.7631 0.0104; 0.7338 0.7476 0.5191", "O": "0.1355 0.1326 0.1445; 0.1063 0.1147 0.3924; 0.1446 0.1102 0.6415; 0.1077 0.1254 0.8903; 0.1153 0.3786 0.1278; 0.1606 0.3519 0.3817; 0.0849 0.3532 0.6178; 0.1555 0.3632 0.8689; 0.1464 0.6373 0.1449; 0.1111 0.6216 0.4036; 0.1331 0.6086 0.6518; 0.1132 0.6188 0.8992; 0.1077 0.8797 0.1400; 0.1751 0.8655 0.3859; 0.0878 0.8581 0.6311; 0.1494 0.8628 0.8810; 0.3832 0.1453 0.1420; 0.3636 0.0962 0.3990; 0.3943 0.1323 0.6527; 0.3512 0.1234 0.8929; 0.4047 0.3742 0.3609; 0.3391 0.3752 0.6394; 0.3966 0.3751 0.9061; 0.4043 0.5959 0.1435; 0.3697 0.6712 0.3901; 0.3749 0.6267 0.6441; 0.3609 0.6252 0.9010; 0.3569 0.8708 0.1693; 0.3440 0.8886 0.6255; 0.3872 0.8826 0.9032; 0.6375 0.1064 0.1519; 0.6147 0.1193 0.4065; 0.6390 0.1157 0.6522; 0.5964 0.1355 0.9065; 0.5743 0.3528 0.1260; 0.6688 0.3599 0.3737; 0.5940 0.3558 0.6358; 0.6549 0.3786 0.8866; 0.6541 0.6168 0.1381; 0.6204 0.6168 0.3848; 0.6446 0.6173 0.6410; 0.6190 0.6280 0.8911; 0.5826 0.8476 0.1037; 0.6416 0.8668 0.3621; 0.5915 0.8621 0.6121; 0.6480 0.8863 0.8754; 0.8813 0.1489 0.1526; 0.8628 0.1454 0.4010; 0.8935 0.1376 0.6465; 0.8475 0.1431 0.8926; 0.8376 0.3991 0.1179; 0.9205 0.4060 0.3664; 0.8398 0.3958 0.6233; 0.9134 0.3992 0.8713; 0.9029 0.6402 0.1486; 0.8641 0.6467 0.3959; 0.8890 0.6419 0.6456; 0.8625 0.6349 0.8978; 0.8319 0.8934 0.1297; 0.9198 0.9016 0.3671; 0.8339 0.9008 0.6103; 0.8953 0.8817 0.8700"}}, "run_times": ["tighter r²SCAN+rVV10 relaxations of the phases in our DFT code, 12 runs (94 atoms): 51 to 697 s each on 8 vCPUs (AMD EPYC, Intel Xeon).", "one route's r²SCAN+rVV10 relaxations and elastic bands in our DFT code, with starts and steps from PET-MAD, 4 runs (94 atoms): 906 to 3,557 s each on 8 vCPUs (AMD EPYC).", "a search for paths with PET-MAD, and its r²SCAN+rVV10 saddles in our DFT code, 2 runs (94 atoms): 900 to 1,919 s each on 16 vCPUs (AMD EPYC, Intel Xeon).", "r²SCAN+rVV10 single points in our DFT code, with a search for lower electronic states and Bader charges (94 atoms): 942 s on 16 vCPUs (AMD EPYC).", "the phases, bands and saddle relaxed again in r²SCAN, in our DFT code, with steps from PET-MAD (94 atoms): 2,186 s on 8 vCPUs (AMD EPYC).", "tighter r²SCAN relaxations of the phases in our DFT code (94 atoms): 637 s on 8 vCPUs (Intel Xeon).", "r²SCAN single points in our DFT code, with a search for lower electronic states (94 atoms): 523 s on 16 vCPUs (AMD EPYC).", "the phases, bands and saddle relaxed again in PBEsol, in our DFT code, with steps from PET-MAD (94 atoms): 1,760 s on 8 vCPUs (AMD EPYC).", "tighter PBEsol relaxations of the phases in our DFT code (94 atoms): 337 s on 8 vCPUs (Intel Xeon).", "PBEsol single points in our DFT code, with a search for lower electronic states (94 atoms): 337 s on 16 vCPUs (AMD EPYC).", "the phases, bands and saddle relaxed again in LDA, in our DFT code, with steps from PET-MAD (94 atoms): 2,127 s on 8 vCPUs (AMD EPYC).", "tighter LDA relaxations of the phases in our DFT code (94 atoms): 137 s on 8 vCPUs (AMD EPYC).", "LDA single points in our DFT code, with a search for lower electronic states (94 atoms): 293 s on 16 vCPUs (AMD EPYC).", "HSE06 single points in our DFT code, with a search for lower electronic states (94 atoms): 82 s on one H200.", "r²SCAN+rVV10 single points in our DFT code, with a search for lower electronic states and Berry phases (94 atoms): 1,833 s on 16 vCPUs (AMD EPYC).", "r²SCAN single points in our DFT code, with a search for lower electronic states and Berry phases (94 atoms): 1,509 s on 16 vCPUs (AMD EPYC).", "PBEsol single points in our DFT code, with a search for lower electronic states and Berry phases (94 atoms): 925 s on 16 vCPUs (AMD EPYC).", "LDA single points in our DFT code, with a search for lower electronic states and Berry phases (94 atoms): 754 s on 16 vCPUs (AMD EPYC).", "r²SCAN+rVV10 single points in our DFT code, with a search for lower electronic states, 2 runs (94 atoms): 170 to 185 s each on 16 vCPUs (AMD EPYC).", "HSE06 single points in our DFT code, with a search for lower electronic states (94 atoms): 15 s on one H100."]}